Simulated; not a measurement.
{"formula": "Sr2YRuO6", "space_group": "P2_1/c", "property": "effective masses", "method": {"name": "r²SCAN without spin–orbit coupling or phonons, as the bare bands' conductivity masses, averaged over each edge's carriers at 300 K", "program": "The DFT code and BoltzTraP2 26.3.1"}, "notes": ["A carrier's mass is the harmonic mean over directions.", "The distance to the next band is the least at one k-point, among the states within 0.1 eV of the edge.", "The moments are held in their order, which a real crystal may have lost at 300 K. Another order, even of nearly the same energy, can halve or double a heavy mass.", "Values are capped at 50 mₑ. A heavier mass is only rough, and the interpolation's noise can make it far too light.", "Coordinates of k are in the reciprocal axes of the conventional cell.", "The remaining notes are on the crystal's structure and ground state.", "r²SCAN can choose the wrong magnetic order, or give one to a crystal that really has none."], "caution": "Some of these results are doubtful; see the notes after them.", "structure": {"cell": {"a": 5.767, "b": 5.808, "c": 9.97, "beta": 124.98}, "sites": [["Sr", "4e", 0.2584, 0.0339, 0.7507], ["Y", "2a", 0, 0, 0], ["Ru", "2d", 0.5, 0, 0.5], ["O", "4e", 0.1944, 0.0176, 0.2667], ["O", "4e", 0.2694, 0.6998, 0.0375], ["O", "4e", 0.3425, 0.2302, 0.0394]], "relaxed_in": "r²SCAN", "starting_structure": "a calculated one from the Materials Project"}, "values": {"electron_mass_mₑ": 1.0, "electron_masses_by_direction_mₑ": {"along b": 0.63, "along a": 0.77, "normal to the ab plane": "over 50"}, "electron_density_of_states_mass_mₑ": 2.0, "effective_density_of_conduction_states_at_300_K_per_cm3": 6.9e+19, "conduction_bottom_at": "zone-boundary point k = (0, 0, 0.5)", "distance_to_the_next_conduction_band_of_its_spin_eV": 0.35, "hole_mass_mₑ": 3.4, "hole_masses_by_direction_mₑ": {"along b": 2.1, "along a": 2.5, "normal to the ab plane": "over 50"}, "hole_density_of_states_mass_mₑ": 4.8, "effective_density_of_valence_states_at_300_K_per_cm3": 2.6e+20, "valence_top_at": "zone-boundary point k = (0.5, 0.5, 0)", "distance_to_the_next_valence_band_of_its_spin_eV": 0.15}, "ground_state": {"method": "r²SCAN", "program": "dft", "energy_above_hull_meV_per_atom": 0, "magnetic_order": "antiferromagnetic"}, "notes_on_the_results": {"notes": ["Electrons, whose edge lies at the zone-boundary point k = (0, 0, 0.5): 0.63 mₑ along b, 0.77 along a and 160 normal to the ab plane, with a harmonic mean of 1.04. Their density-of-states mass, with all bands and valleys, is 1.97 mₑ. At the edge's own wavevector, the next band of its spin lies 0.55 eV higher. Among the states within 0.1 eV of the edge, that vertical distance falls to about 0.35 eV.", "Holes, whose edge lies at the zone-boundary point k = (0.5, 0.5, 0): 2.13 mₑ along b, 2.45 along a and 160 normal to the ab plane, with a harmonic mean of 3.40. Their density-of-states mass, with all bands and valleys, is 4.76 mₑ. At the edge's own wavevector, the next band of its spin lies 0.27 eV lower. Among the states within 0.1 eV of the edge, that vertical distance falls to about 0.15 eV.", "The gap of these bands, 1.10 eV, is well under HSE06's, 2.39, so their edges may be other states than the real ones, or have other shapes.", "The remaining notes are on the crystal's structure and ground state.", "Without a U, the gap in r²SCAN of a compound with moments on an open d shell can be several times too narrow.", "The ground state leaves out spin–orbit coupling, which is strong on Ru, and can change or remove the moments, and with them the order and any gap."], "on_the_method": {"known_error": "We have no test on magnets or on bands as narrow as its holes', whose masses depend strongly on the functional, and whose real carriers often hop as small polarons."}}, "run_times": {"this_property": ["r²SCAN single point with band energies, 5 runs (20 atoms, 150 k-points, spin-polarised): from 58 s (bands at 261 k-points) to 86 s (bands at 320 k-points) on 16 vCPUs (AMD EPYC), summing to 6.3 min.", "BoltzTraP2, band interpolation and Boltzmann transport (20 atoms, 10 bands, 627 irreducible k-points): 7 s on 4 vCPUs (AMD EPYC).", "Together these used 1.7 vCPU-hours."]}}